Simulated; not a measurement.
{"formula": "Sr3Au9Sn2", "space_group": "Immm", "property": "electric field gradients and quadrupole couplings", "method": {"name": "r²SCAN", "program": "dft", "known_error": "These runs use's own PAW data, which differ from the ground state's."}, "notes": ["The gradients are for atoms at rest. Vzz is the tensor's principal value of largest size. A coupling is the size of eQVzz/h, for the isotope's tabulated quadrupole moment Q (Stone, IAEA, INDC(NDS)-0833, 2021). A site's number counts its element's sites in the structure's order.", "Spin–orbit coupling is left out, which can move the gradients at and beside Au and Sn. In our tests it moved some heavy elements' by next to nothing, and Bi's in Bi₂Se₃ by over half."], "caution": "Some of these results are doubtful; see the notes after them.", "values": {"sites": {"Sr1": {"Vzz_1e21_V_per_m2": -1.21, "asymmetry": 0.83, "isotope": "87Sr", "quadrupole_coupling_size_MHz": 8.92, "highest_NQR_line_MHz": 1.4}, "Sr2": {"Vzz_1e21_V_per_m2": 3.55, "asymmetry": 0.47, "isotope": "87Sr", "quadrupole_coupling_size_MHz": 26.2, "highest_NQR_line_MHz": 4.29}, "Au1": {"Vzz_1e21_V_per_m2": -1.69, "asymmetry": 0.74, "Vzz_axis": "along b", "isotope": "197Au", "quadrupole_coupling_size_MHz": 22.4, "highest_NQR_line_MHz": 12.2}, "Au2": {"Vzz_1e21_V_per_m2": 15.9, "asymmetry": 0.34, "Vzz_axis": "at 67° to its shortest bond (to Au)", "isotope": "197Au", "quadrupole_coupling_size_MHz": 211, "highest_NQR_line_MHz": 107}, "Au3": {"Vzz_1e21_V_per_m2": -18.7, "asymmetry": 0.33, "Vzz_axis": "towards a neighbouring Au", "isotope": "197Au", "quadrupole_coupling_size_MHz": 247, "highest_NQR_line_MHz": 126}, "Sn": {"Vzz_1e21_V_per_m2": -9.39, "asymmetry": 0.61}}}, "structure": {"cell": {"a": 4.726, "b": 9.705, "c": 14.086}, "sites": [["Sr", "2a", 0, 0, 0], ["Sr", "4i", 0, 0, 0.2849], ["Au", "2d", 0.5, 0, 0.5], ["Au", "8l", 0, 0.2896, 0.1407], ["Au", "8l", 0, 0.3599, 0.3429], ["Sn", "4h", 0, 0.1836, 0.5]], "relaxed_in": "r²SCAN", "starting_structure": "a calculated one from the Alexandria database"}, "ground_state": {"method": "r²SCAN", "program": "dft", "energy_above_hull_meV_per_atom": 30, "magnetic_order": "none"}, "notes_on_the_results": {"notes": ["At Au1, a coarser mesh of k-points changes the gradient by 14%.", "By Löwdin's projections in the DFT code, Au1's d orbitals hold 9.69 electrons, and dxy + dx²−y² − (dxz + dyz)/2 − dz² is 0.00, with z along the axis of Vzz; Au2's d orbitals hold 9.74 electrons, and dxy + dx²−y² − (dxz + dyz)/2 − dz² is −0.01, with z along the axis of Vzz; Au3's d orbitals hold 9.70 electrons, and dxy + dx²−y² − (dxz + dyz)/2 − dz² is +0.01, with z along the axis of Vzz. These counts move charge from anions to cations, so they compare only between sites with like neighbours, and to about 0.03 electron. A positive imbalance makes Vzz more positive, but uneven p orbitals, which aren't counted, often outweigh it.", "The gradient at Au1, Au2 and Au3 is less sure than the known error says. Those of linear gold(I) were 11 to 38% too small, and those of square-planar gold(III) up to 1.9 mm/s off, most of all where the measured one is near zero.", "At Sr1, Sr2 and Sn, a coarser mesh of k-points may change the gradient by up to a quarter, or by 0.04 × 10²¹ V/m² where it is small.", "Where the asymmetry is near 1, Vzz's sign and axis say little."]}, "run_times": {"this_property": ["r²SCAN single point with electric field gradients (14 atoms, 675 k-points): 2.1 min on 4 vCPUs (Intel Xeon).", "r²SCAN single point with electric field gradients on a coarser k-mesh as a check (14 atoms, 288 k-points): 1.7 min on 4 vCPUs (Intel Xeon).", "r²SCAN single point (14 atoms, 288 k-points): 19 s on 16 vCPUs (AMD EPYC).", "Together these used 20 vCPU-minutes."]}}